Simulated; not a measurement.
{"title": "Selective deposition: binding and first reactions of RuO₄ [ruthenium tetroxide] on Ge(100)-(2×1), with one H on each dimer atom", "notation": "A star marks what is bound to the surface. ·H marks a molecule or ligand that has taken up a hydrogen.", "series": [{"series": "Selective deposition: RuO₄ [ruthenium tetroxide] on each surface", "what_changes": "the surface"}, {"series": "Selective deposition: each precursor on Ge(100)-(2×1), with one H on each dimer atom", "what_changes": "the precursor"}], "method": {"slab": "The slab was cut from the bulk crystal, with 7 atomic layers and an H-capped back. The lowest 2 layers and their H are held. For this record DFT relaxed all but the 32 held atoms of the slab's 80 (Ge₅₆H₂₄), in a periodic cell of 11.31 by 11.31 Å at 90° (1.28 nm²) that is 27.5 Å high.", "dft": "Plane-wave PAW DFT, with a cutoff of 540 eV (around which the plane waves fade out), a 2×2 mesh of k-points shifted from Γ by 0.5 and 0.5 of a step, Gaussian smearing of 0.01 eV and a dipole correction. Each gas is one molecule in a box, at the same cutoff. Structures were converged on r²SCAN+rVV10's own forces, to 0.03 eV/Å unless a doubt says otherwise, by our optimiser, in which a learned potential only chooses the next point. Each energy is then a single point with a search for lower electronic states, magnetic ones included. The values in HSE06-D3(BJ), optB88-vdW and rev-vdW-DF2 are such single points on r²SCAN+rVV10's structures, and not those methods' own minima or saddles. ωB97M-V was run only where r²SCAN+rVV10 gives the slab a gap of over 1.2 eV in all the states concerned.", "search_for_poses": "Poses of the whole molecule were proposed by the learned potential PET-MAD-S 1.6.0 and another learned potential, from 208 starts and by brief heating. DFT relaxed 7 of the lowest. The bound state is the lowest that stayed whole, of those and of the reactions' own starts, and a lower one may exist.", "search_for_reactions": "The sorts of reaction were chosen by rule, from the molecule's groups and the face's sites. Each was searched with the potential PET-MAD (PET-MAD-S 1.6, learned from r²SCAN without spin), with D3(BJ) added, from many docked starts at a few sites of each kind and from the lowest poses, by climbing from half-made bonds and by driving them. A second search with a learned potential proposed further paths. DFT followed the likeliest paths of the likeliest sorts, going by their tops and by how firmly their products are held. A product is its own path's, and a lower one may lie at another site. A saddle has a negative curvature in DFT, and was followed down on both sides. No barrier was searched for between the gas, the bound state and a path's own start. A lower path, or another reaction altogether, may exist.", "warnings": "The optimiser's points go through the program's interface for dynamics, which can warn of a trajectory's energy whenever the search jumps to an unrelated structure. A real change of electronic state at a given structure shows against its single point, and is then listed as a doubt.", "states": "All of these are r²SCAN+rVV10's, unless a key names another method. An atom's number is its place in the cell, and a bonded neighbour is any atom within about 1.3 times the sum of the covalent radii, which at a saddle can be a mere contact. Energies count from the surface before the step, with any arriving gas far away. An imaginary wavenumber is from DFT's curvature along a direction that the optimiser's model gave, so its size is a lower limit. Bader's charges are left out where their basins were doubtful, and on a slab with covalent bonds between like atoms, where their signs can mislead. Löwdin's are on another scale, and are too positive by the electrons that their orbitals miss, as their mean shows. Atoms' moments are Hirshfeld's. A slab's gap and edges are those of the whole thin slab at its k-points, surface states and underside included, so they aren't the material's own. Those points omit Γ, so they can overstate even the slab's gap, and serve only to compare states. Where a molecule has no bound empty level, its LUMO is a state of its box. The dipole is the whole cell's, and is positive where its positive end is on top. Lists of vibrations hold the other atoms still, and so can give a smaller imaginary one. Positions are those of the molecule and the atoms that hold it, with the vacuum along +z."}, "known_errors": ["This method's transition states missed our check against measurements: r²SCAN+rVV10 put 18 of 19, mostly of small molecules on silicon and metals, lower against the gas than experiments do, and was off by 0.38 eV on average (76% of their mean size, or 3.7 decades in a rate at 250 °C), and rev-vdW-DF2 by 0.30 eV (59%). A second check judged r²SCAN+rVV10's mean errors by pass marks that we fixed beforehand. Its measurements are mostly of small molecules, and its desorptions mostly of weakly bound ones, near 200 K. The 55 free-energy barriers to desorption from metals were 22% off, mostly too high, which passes, but is no better than guessing one value for all (rev-vdW-DF2 was 30% off, mostly too low, and misses). Without Au and Ag r²SCAN+rVV10's error is 32%, which would miss. The 31 on bare oxides and graphite were 18% off, which passes (rev-vdW-DF2 was 29% off, and misses). The 20 prefactors of desorption were 1.5 decades off, mostly too high, which only just passes, but is no better than guessing one value for all. The 16 free-energy barriers to a first reaction on metals were 26% off, mostly too low, which misses (rev-vdW-DF2 was 26% off, mostly too low, and misses). The 14 free-energy barriers to a layer's decomposition on metals were 51% off, mostly too high, which misses, and is no better than guessing one value for all (rev-vdW-DF2 was 50% off, and misses). The worst was four times too high, in a perfect layer that left its fragments no free site, and 3 more layers gave no value. The 10 chances that a precursor reacts at a collision were 4.2 decades off, too high in 8, which misses, and is no better than guessing one value for all (rev-vdW-DF2 was 4.0 decades off, too high in 8, and misses). About half of those references are our estimates from the dose that saturates a face, whereas the calculation is for its best site. The 12 chances that H₂ or CH₄ reacts at a collision with a metal were 1.6 decades off, too high in 12, which passes (rev-vdW-DF2 was 1.0 decades off, too high in 10, and passes). The 43 full layers' densities were 27% off, which misses. On metals the outcome was right for 42 of 43 molecules that react on heating, and 18 of 27 that leave whole, which misses. Another 5 of its slowest cases hadn't ended. No rate was checked for a precursor of Mo, Ru or Hf, on a native oxide, or for any precursor on a layer.", "In r²SCAN+rVV10, 39 bound states moved by 0.02 eV on average (1% of the binding), and by 0.2 eV at most. The tops of 34 fastest reactions moved by 0.11 eV (11% of the barrier): four were lower by 0.1 to 0.5 eV, and three were higher, the worst by 0.8 and 1.2 eV. Once a slower reaction's top fell by 0.5 eV, which made it the fastest. Both searches share their potentials and their rules for sites, so they can miss the same path.", "Outside the rates, energies are electronic ones, extrapolated to no smearing, with no zero-point, thermal or entropy terms and no spin–orbit coupling. They hold for this slab and coverage, and the slab's size wasn't varied for this case.", "The face is one ideal slab, without steps, defects or impurities other than any that its description names, and it carries one such molecule in each cell.", "These are calculated steps on ideal slabs, and no forecast of whether or where a film grows, even where the methods agree. A rule that we built on such steps called 22 of 50 published cases of selective deposition rightly (44%), where always saying “no selectivity” gets 25.", "Our H-terminated Ge(100) is taken to keep all its H, but a dimer's loss of H₂ costs only 1.3 eV on average in r²SCAN+rVV10. So a hot face has some bare dimers, whose reactions are left out, and can outweigh those that are given."], "doubts": ["Some of these results are doubtful; see the notes after them."], "binding": {"value": {"quantity": "adsorption energy, which is negative where it binds. With its sign turned it's the barrier to desorption, if none lies in the way of adsorption", "eV": {"r²SCAN+rVV10": -0.6, "HSE06-D3(BJ)": -0.54, "optB88-vdW": -0.65, "rev-vdW-DF2": -0.5}, "agreement": "The slab's 4 methods with dispersion agree on the sign, and span 0.15 eV, or 25% of r²SCAN+rVV10's value."}, "relaxed_poses_above_the_lowest_in_r²SCAN+rVV10_eV": "0.00 (it reacted), 0.05 (it reacted), 0.05 (it reacted), 1.80, 1.82, 1.82, 1.82. These are the relaxations' own energies, before any search for a lower magnetic state.", "held_by": "no bond or hydrogen bond, going by distances", "shortest_distances_Å": {"its O to the face's Ge": 3.01}, "states": {"the surface alone": {"bonded_neighbours_Å": {"Ge53": "H77 1.54, Ge46 2.45, Ge45 2.45, Ge50 2.50", "Ge54": "H78 1.54, Ge46 2.45, Ge43 2.45, Ge55 2.50"}, "loewdin_charges_e": {"Ge53": 0.1, "Ge54": 0.1, "mean of all atoms": 0.03}, "gap_eV": {"r²SCAN+rVV10": 1.39, "HSE06-D3(BJ)": 1.79}, "band_edges_from_the_vacuum_eV": {"r²SCAN+rVV10": {"highest_filled": -4.93, "lowest_empty": -3.54}, "HSE06-D3(BJ)": {"highest_filled": -5.11, "lowest_empty": -3.32}}, "dipole_e_Å": -0.01}, "the free molecule": {"bonded_neighbours_Å": {"Ru81": "O85 1.68, O82 1.68, O84 1.68, O83 1.68", "O82": "Ru81 1.68", "O83": "Ru81 1.68"}, "loewdin_charges_e": {"Ru81": 1.99, "O82": -0.44, "O83": -0.44, "mean of all atoms": 0.05}, "homo_lumo_gap_eV": {"r²SCAN+rVV10": 3.5, "HSE06-D3(BJ)": 4.49}}, "the bound molecule": {"bonded_neighbours_Å": {"Ge53": "H77 1.53, Ge45 2.45, Ge46 2.46, Ge50 2.49", "Ge54": "H78 1.53, Ge43 2.45, Ge46 2.46, Ge55 2.49", "Ru81": "O84 1.69, O85 1.69, O83 1.71, O82 1.71", "O82": "Ru81 1.71", "O83": "Ru81 1.71"}, "loewdin_charges_e": {"Ge53": 0.13, "Ge54": 0.13, "Ru81": 1.91, "O82": -0.52, "O83": -0.52, "mean of all atoms": 0.03}, "moments_muB": {"cell": 0.0, "Ru81": 0.14}, "gap_eV": {"r²SCAN+rVV10": 0.0, "HSE06-D3(BJ)": 0.0}, "dipole_e_Å": -0.37}}, "vibrations": {"method": "r²SCAN+rVV10, harmonic, with imaginary wavenumbers written as negative", "moving_atoms": "O4Ru", "zero_point_energy_less_the_reactants_eV": -0.01, "wavenumbers_per_cm": [952, 939, 916, 846, 324, 316, 306, 289, 275, 121, 112, 60, 44, 43, 32]}, "positions_Å": "Ge43 4.15 9.97 14.00; Ge45 -1.48 4.34 14.00; Ge46 1.31 7.18 14.04; Ge50 -2.33 7.99 15.25; Ge53 -0.58 6.22 15.29; Ge54 2.26 9.07 15.29; Ge55 0.50 10.82 15.25; H77 -0.31 5.89 16.76; H78 2.59 8.80 16.76; Ru81 2.83 5.66 17.18; O82 1.85 4.68 16.17; O83 3.81 6.64 16.17; O84 1.83 6.65 18.11; O85 3.83 4.66 18.11"}, "notes_on_the_binding": ["HSE06-D3(BJ)'s values are less sure, since the program warned of the bound molecule (gap may close, unstable filling)."], "reactions": [{"sort": "addition of the face's Ge–H to its oxo ligand", "equation": "Ge–H* + RuO₄ → Ge–(RuO₄·H)*", "reacting_bonds": {"where_the_path's_search_began": "at a GeH bonded to three Ge, with that group's own hydrogen", "bonds_to_form": ["H78–O85", "O82–Ge54"], "bonds_to_break": ["Ge54–H78"]}, "outcome": "One saddle was found on the path. The product has a lower form, which a learned potential found and DFT relaxed, and the way to it wasn't calculated. The reaction energy is that form's.", "doubts": ["Some of these results are doubtful; see the notes after them."], "values": [{"quantity": "barrier, from the bound molecule to the highest saddle", "eV": {"r²SCAN+rVV10": 0.17, "HSE06-D3(BJ)": 0.09, "optB88-vdW": 0.15, "rev-vdW-DF2": 0.12}, "agreement": "The slab's 4 methods with dispersion span 0.08 eV, or 47% of r²SCAN+rVV10's value."}, {"quantity": "energy of the highest saddle, from the reactants apart", "eV": {"r²SCAN+rVV10": -0.42, "HSE06-D3(BJ)": -0.45, "optB88-vdW": -0.5, "rev-vdW-DF2": -0.38}, "agreement": "The slab's 4 methods with dispersion agree on the sign, and span 0.12 eV, or 29% of r²SCAN+rVV10's value."}, {"quantity": "reaction energy with all the products on the surface, from the reactants apart", "eV": {"r²SCAN+rVV10": -2.65, "HSE06-D3(BJ)": -3.3, "optB88-vdW": -2.47, "rev-vdW-DF2": -2.31}, "agreement": "The slab's 4 methods with dispersion agree on the sign, and span 0.99 eV, or 37% of r²SCAN+rVV10's value."}], "notes": ["In the potential, 1 of the 15 paths that were found reached the product with no saddle.", "HSE06-D3(BJ)'s values are less sure, since the program warned of the path's start (unstable filling)."], "states": [{"state": "the path's start", "is": "a minimum", "energy_eV": -0.6, "lengths_Å": {"H78–O85": 2.64, "O82–Ge54": 3.01, "Ge54–H78": 1.53}, "bonded_neighbours_Å": {"Ge54": "H78 1.53, Ge43 2.45, Ge46 2.46, Ge55 2.49", "H78": "Ge54 1.53", "O82": "Ru81 1.71", "O85": "Ru81 1.69"}, "loewdin_charges_e": {"Ge54": 0.13, "H78": 0.0, "O82": -0.52, "O85": -0.49, "mean of all atoms": 0.03}, "moments_muB": {"cell": 0.0, "Ru81": -0.14}, "gap_eV": {"r²SCAN+rVV10": 0.0, "HSE06-D3(BJ)": 0.0}, "dipole_e_Å": -0.37}, {"state": "the saddle", "is": "a saddle", "energy_eV": -0.42, "lengths_Å": {"H78–O85": 1.73, "O82–Ge54": 2.56, "Ge54–H78": 1.59}, "angles_deg": {"Ge54–H78–O85": 142, "H78–Ge54–O82": 64}, "imaginary_wavenumber_per_cm": 252, "bonded_neighbours_Å": {"Ge54": "H78 1.59, Ge43 2.44, Ge46 2.45, Ge55 2.53", "H78": "Ge54 1.59", "O82": "Ru81 1.72", "O85": "Ru81 1.71"}, "loewdin_charges_e": {"Ge54": 0.16, "H78": 0.06, "O82": -0.52, "O85": -0.48, "mean of all atoms": 0.03}, "gap_eV": {"r²SCAN+rVV10": 0.06, "HSE06-D3(BJ)": 0.33}, "dipole_e_Å": -0.31}, {"state": "the path's end", "is": "a minimum", "energy_eV": -2.27, "lengths_Å": {"H78–O85": 0.97, "O82–Ge54": 1.83, "Ge54–H78": 2.66}, "bonded_neighbours_Å": {"Ge54": "O82 1.83, Ge43 2.44, Ge46 2.46, Ge55 2.54", "H78": "O85 0.97", "O82": "Ge54 1.83, Ru81 1.87", "O85": "H78 0.97, Ru81 1.88"}, "loewdin_charges_e": {"Ge54": 0.44, "H78": 0.39, "O82": -0.67, "O85": -0.64, "mean of all atoms": 0.03}, "gap_eV": {"r²SCAN+rVV10": 0.39, "HSE06-D3(BJ)": 0.85}, "dipole_e_Å": -0.36}, {"state": "the settled product", "bonded_neighbours_Å": {"Ge54": "O82 1.81, Ge46 2.47, Ge43 2.48, Ge55 2.50", "H78": "O85 0.97", "O82": "Ge54 1.81, Ru81 1.91", "O85": "H78 0.97, Ru81 1.87"}, "loewdin_charges_e": {"Ge54": 0.46, "H78": 0.41, "O82": -0.64, "O85": -0.66, "mean of all atoms": 0.03}, "gap_eV": {"r²SCAN+rVV10": 0.49, "HSE06-D3(BJ)": 0.82}, "dipole_e_Å": -0.21}], "vibrations_at_its_top": {"method": "r²SCAN+rVV10, harmonic, with imaginary wavenumbers written as negative", "moving_atoms": "HO4Ru", "zero_point_energy_less_the_reactants_eV": -0.04, "wavenumbers_per_cm": [1604, 960, 932, 903, 859, 778, 487, 348, 312, 303, 303, 174, 95, 87, 48, 32, 13, -240]}, "positions_Å": {"the saddle": "Ge43 4.17 9.99 14.00; Ge46 1.31 7.16 14.00; Ge54 2.30 9.03 15.23; Ge55 0.50 10.81 15.23; H78 2.31 8.82 16.80; Ru81 3.18 6.38 17.51; O82 3.81 7.16 16.11; O83 2.35 4.98 17.02; O84 4.38 6.12 18.67; O85 2.09 7.60 18.01", "the settled product": "Ge43 4.20 9.98 14.01; Ge46 1.33 7.11 14.01; Ge54 2.26 9.05 15.24; Ge55 0.49 10.82 15.30; H78 3.55 7.79 18.85; Ru81 4.15 7.16 16.68; O82 2.81 8.51 16.88; O83 3.16 5.97 15.96; O84 5.33 8.15 15.93; O85 4.20 7.13 18.55"}, "notes_on_the_results": {"doubts": ["A lower electronic state turned up at the path's start, and was relaxed there. The path itself was followed in a higher one.", "Another proposed path, which might be lower, came to nothing in DFT. It reacted in another way first."]}}], "other_sorts_that_were_searched": [{"sort": "a reaction in which the face's Ge–H bond parts", "equation": "RuO₄ → RuO₄(H)*, with what it took from the face in brackets", "outcome": "A proposed pose had this reaction, but DFT found no way to it from the gas."}], "rates": {"about": "Rates are by transition-state theory, from each named method's energies on r²SCAN+rVV10's structures, with a value for each temperature. The spread is the range of the methods' logarithms. rev-vdW-DF2 and optB88-vdW are close kin, so their agreement shows little. Gases are ideal, with their translation, rigid rotation, symmetry number and spin. Calculated vibrations are r²SCAN+rVV10's harmonic ones, of the whole molecule and of the surface's light atoms that it engages. A small imaginary one counts as real, and any under 50 cm⁻¹ is raised to that. Every site is taken to cover 0.2 nm², to match the calculated one, to ignore its neighbours and to trap each molecule that strikes it while it's empty. Desorption follows from that by detailed balance. “At once” marks a constant over kT/h, about 10¹³ s⁻¹, where this theory fails and no spread is given. A reaction's rate is how fast an unreacted site is converted for good, if that were its only reaction. A product can fall back until its by-product leaves, or until a further step uses it up, which is assumed to take a second. Only the time that a site spends unreacted is counted, so a rate can exceed that step's. The rate includes the wait for a molecule, so it can't exceed the collisions, and methods that all reach that limit may still differ on the barrier. Tunnelling, other conformers and a weakly bound molecule's free gliding are left out, so the spread isn't the whole error. These are single steps on an ideal face, and not rates of growth.", "celsius": [150, 250, 350, 450], "gas_pressure_Pa": 10, "log10_collisions_with_a_site_per_second": [4.3, 4.3, 4.2, 4.2], "the_whole_molecule": {"vibrations": "calculated", "entropy_of_adsorption_J_per_mol_K_at_250_C_and_1_bar": -138, "desorption": {"log10_prefactor_per_second_at_250_C": 15.2, "arrhenius_activation_energy_eV_at_250_C": {"r²SCAN+rVV10": 0.5, "rev-vdW-DF2": 0.4, "optB88-vdW": 0.55, "HSE06-D3(BJ)": 0.44}, "log10_rate_constant_per_second": {"r²SCAN+rVV10": [9.3, 10.4, 11.2, 11.7], "rev-vdW-DF2": [10.4, 11.4, 12.0, 12.4], "optB88-vdW": [8.6, 9.9, 10.8, 11.3], "HSE06-D3(BJ)": [9.9, 11.0, 11.6, 12.1], "spread": [1.8, 1.5, 1.2, 1.1]}}, "log10_share_of_sites_taken_if_it_did_not_react": {"r²SCAN+rVV10": [-5.0, -6.2, -7.0, -7.5], "rev-vdW-DF2": [-6.1, -7.1, -7.8, -8.2], "optB88-vdW": [-4.3, -5.7, -6.5, -7.1], "HSE06-D3(BJ)": [-5.6, -6.7, -7.4, -7.9], "spread": [1.8, 1.4, 1.3, 1.1]}}, "reactions": [{"equation": "Ge–H* + RuO₄ → Ge–(RuO₄·H)*", "vibrations": "calculated", "over_its_transition_state_from_the_bound_molecule": {"log10_prefactor_per_second_at_250_C": 12.6, "arrhenius_activation_energy_eV_at_250_C": {"r²SCAN+rVV10": 0.15, "rev-vdW-DF2": 0.1, "optB88-vdW": 0.13, "HSE06-D3(BJ)": 0.07}, "log10_rate_constant_per_second": {"r²SCAN+rVV10": [10.7, 11.1, 11.3, 11.5], "rev-vdW-DF2": [11.3, 11.6, 11.7, 11.9], "optB88-vdW": [11.0, 11.3, 11.5, 11.6], "HSE06-D3(BJ)": [11.8, 11.9, 12.0, 12.1], "spread": [1.1, 0.8, 0.7, 0.6]}}, "log10_reverse_rate_constant_per_second": {"r²SCAN+rVV10": [-11.5, -6.7, -3.4, -1.1], "rev-vdW-DF2": [-7.9, -3.8, -1.0, 1.0], "optB88-vdW": [-8.5, -4.3, -1.4, 0.7], "HSE06-D3(BJ)": [-18.8, -12.6, -8.4, -5.4], "spread": [10.9, 8.8, 7.4, 6.4]}, "log10_chance_that_a_colliding_molecule_reacts_before_it_leaves": {"r²SCAN+rVV10": [0.0, -0.1, -0.2, -0.4], "rev-vdW-DF2": [0.0, -0.2, -0.5, -1.6], "optB88-vdW": [0.0, 0.0, -0.1, -0.6], "HSE06-D3(BJ)": [0.0, 0.0, -0.1, -0.3], "spread": [0.0, 0.2, 0.4, 1.3]}, "log10_rate_per_site_per_second": {"r²SCAN+rVV10": [4.3, 4.2, 4.0, 3.7], "rev-vdW-DF2": [4.3, 4.0, 3.8, 2.6], "optB88-vdW": [4.3, 4.2, 4.1, 3.6], "HSE06-D3(BJ)": [4.3, 4.2, 4.1, 3.9], "spread": [0.0, 0.2, 0.3, 1.3]}}]}, "notes_on_the_results": {"doubts": ["In r²SCAN+rVV10 the bound molecule closes the slab's gap, so part of an electron has probably moved between them, and the binding may depend more than usual on the cell and the functional."]}, "run_times": ["placing of the adsorbate's starts, by geometry alone: 3 s on 4 vCPUs (AMD EPYC).", "relaxations with a learned potential, and not DFT, 2 runs (85 atoms): 2 to 19 s each on one shared H100.", "anneals by molecular dynamics, and relaxations with a learned potential, and not DFT, 3 runs (85 atoms): 34 to 61 s each on one shared H100.", "search for poses with the learned potential PET-MAD-S 1.6.0 and D3 (85 atoms): 911 s on 16 vCPUs (AMD EPYC).", "r²SCAN+rVV10 relaxation, with the learned potential PET-MAD choosing the steps, 16 runs (80 to 85 atoms): 68 to 1,663 s each on 16 vCPUs (AMD EPYC, Intel Xeon).", "r²SCAN+rVV10 single point, with a search for lower electronic states, 13 runs (80 to 85 atoms): 211 to 1,888 s each on 16 vCPUs (AMD EPYC, Intel Xeon).", "r²SCAN+rVV10 relaxation of a molecule in the DFT code, with the learned potential PET-MAD choosing the steps (5 atoms): 27 s on 8 vCPUs (AMD EPYC).", "r²SCAN+rVV10 single point of a molecule in the DFT code, with a search for lower electronic states (5 atoms): 35 s on 8 vCPUs (AMD EPYC).", "search for the step's paths with the learned potential PET-MAD and D3(BJ) (85 atoms): 1,916 s on 16 vCPUs (Intel Xeon).", "first guesses at the step's saddles with the learned potential PET-MAD and D3(BJ) (85 atoms): 347 s on 16 vCPUs (AMD EPYC).", "searches for saddles and their ends with a learned potential, and not DFT, 3 runs (85 atoms): 19 to 332 s each on one shared H100.", "turning groups about their bonds, with no energies: 4 s on 4 vCPUs (Intel Xeon).", "checks of the proposed structures with the learned potential PET-MAD and D3(BJ) (85 atoms): 179 s on 8 vCPUs (Intel Xeon).", "r²SCAN+rVV10 search for saddles and their ends in the DFT code, with the learned potential PET-MAD choosing the steps, 2 runs (85 atoms): 2,574 to 8,328 s each on 32 vCPUs (AMD EPYC, Intel Xeon).", "rev-vdW-DF2 single point, with a search for lower electronic states, 4 runs (80 to 85 atoms): 202 to 985 s each on 16 vCPUs (Intel Xeon).", "optB88-vdW single point, with a search for lower electronic states, 4 runs (80 to 85 atoms): 217 to 675 s each on 16 vCPUs (Intel Xeon).", "a run of the DFT code that needed more memory, 2 runs (85 atoms): 2,345 to 3,317 s each on 16 vCPUs (Intel Xeon).", "HSE06-D3(BJ) single point, with a search for lower electronic states, 3 runs (85 atoms): 2,311 to 3,427 s each on 32 vCPUs (AMD EPYC, Intel Xeon).", "rev-vdW-DF2 single point of a molecule in the DFT code, with a search for lower electronic states (5 atoms): 14 s on 8 vCPUs (AMD EPYC).", "optB88-vdW single point of a molecule in the DFT code, with a search for lower electronic states (5 atoms): 13 s on 8 vCPUs (AMD EPYC).", "HSE06-D3(BJ) single point of a molecule in the DFT code, with a search for lower electronic states (5 atoms): 16 s on 8 vCPUs (AMD EPYC).", "HSE06-D3(BJ) single point, with a search for lower electronic states (80 atoms): 870 s on 16 vCPUs (AMD EPYC).", "rev-vdW-DF2 single points on 3 structures in the DFT code, with a search for lower electronic states (85 atoms): 1,706 s on 16 vCPUs (Intel Xeon).", "optB88-vdW single points on 3 structures in the DFT code, with a search for lower electronic states (85 atoms): 1,547 s on 16 vCPUs (Intel Xeon).", "HSE06-D3(BJ) single points on 3 structures in the DFT code, with a search for lower electronic states (85 atoms): 6,078 s on 32 vCPUs (AMD EPYC).", "r²SCAN+rVV10 force constants by finite differences in the DFT code, 4 runs (80 to 85 atoms): 412 to 3,834 s each on 16 vCPUs (Intel Xeon).", "r²SCAN+rVV10 force constants by finite differences in the DFT code (5 atoms): 96 s on 8 vCPUs (AMD EPYC)."]}